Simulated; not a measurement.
{"formula": "VPd5Ag2", "space_group": "I4/mmm", "property": "magnetic ground state among collinear orders", "method": {"name": "r²SCAN", "program": "dft", "known_error": "On metals of V to Ni other than oxides and halides in our tests, it told rightly whether a magnet has a net moment or is an antiferromagnet in 82 of 96, made strong magnets' net moments 14% too large on average, and gave moments to 13 of 22 that have no magnetic order. Its competing phases and elements may have used any of our builds. Put on one zero, their energies agreed within 0.13 meV per atom in nine of ten, but about one magnetic run in fifty ended in another state."}, "notes": ["The moments are spins alone, and a site's is that within a sphere whose radius is about 0.4 of its atom's shortest bond.", "Plain r²SCAN's moments in the antiferromagnetic metals that we tested were about right where the measured ones are large, but 1 to 2 μB too high where those are about 2 μB or less. Plain r²SCAN also gives moments, small or large, to many metals that have no magnetic order."], "caution": "Some of these results are doubtful; see the notes after them.", "structure": {"cell": {"a": 3.968, "c": 15.535}, "sites": [["V", "2a", 0, 0, 0], ["Pd", "2b", 0, 0, 0.5], ["Pd", "8g", 0, 0.5, 0.1179], ["Ag", "4e", 0, 0, 0.2507]], "relaxed_in": "r²SCAN", "starting_structure": "a calculated one from the Alexandria database"}, "values": {"magnetic_order": "antiferromagnetic", "kind_of_order_is_decided_in_this_method": true, "net_moment_μB_per_formula_unit": 0.0, "site_moments_μB": {"V": [1.58, -1.58]}, "list_of_orders": [{"order": "the ground state's order (spins opposed in all of the V–V pairs at 3.98 Å and half at 8.23 Å)", "energy_meV_per_magnetic_atom": -42}, {"order": "parallel spins", "energy_meV_per_magnetic_atom": 0}, {"order": "spins opposed in none of the V–V pairs at 3.98 Å and all at 8.23 Å", "energy_meV_per_magnetic_atom": 26}, {"order": "spins opposed in half of the V–V pairs at 3.98 Å and half at 8.23 Å", "energy_meV_per_magnetic_atom": 33}]}, "ground_state": {"method": "r²SCAN", "program": "dft", "energy_above_hull_meV_per_atom": 5}, "notes_on_the_results": {"notes": ["By their coarse meshes of k-points, the list's energies can be several meV off.", "Spins are opposed in all of the V–V pairs at 3.97 Å and in none at 5.61 Å. The spins form alternating (110) layers, 2.8 Å apart.", "This is the lowest state found from five collinear starts. The list's distances and energies, per V, are from rougher runs with fewer k-points, on the structure relaxed from parallel spins. With the two compared states relaxed and with the full k-points, this state lies 42 meV per V below parallel spins. The list leaves out the state without moments, which lies at +126."]}}